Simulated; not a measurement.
{"series": "A vacancy of N, in a stack of monoclinic HfO₂(001) between TaN(001) electrodes, by its depth", "what_changes": "its depth", "about": "These values are gathered from the members' own records, and the series may have further members that aren't given here. A pair of members is compared in the methods that have both. The methods disagree on it if two put it in opposite orders, each by more than any stated margin, and it's otherwise too close to tell if one is within that margin. Signs are counted likewise. A percentage is null where the mean size is within the margin. Agreement between methods doesn't show that they're right.", "quantities": [{"quantity": "the formation energy at the electrode's Fermi level, with atoms from their elements, in eV", "methods_and_checks": ["Plane-wave PAW DFT, with waves that fade out about a cutoff of 510 eV and end at 561, a shifted 2×2×1 k-mesh and 0.2 eV of Gaussian smearing, extrapolated to none. The meta-GGA r²SCAN relaxed all the atoms, and so did the screened hybrid HSE06 for a defect that was put over 3.5 Å into the oxide. The other values, with the meta-GGA LAK's and the GGA PBEsol's, are single points on r²SCAN's structures. Each functional's last run had a search for lower electronic states, and a free spin unless a note says otherwise. A hybrid gives the oxide the widest gap of these, and is the least suited to the metal. Against 10 measured barriers for electrons, in stacks with stoichiometric interfaces, HSE06 was 1.34 eV off on average (42% of their size), mostly too low. That failed our check, as it did no better between like cases than predicting no change. Against 8 measured barriers for electrons, in stacks with oxidised interfaces, HSE06 was 0.80 eV off on average (25% of their size), mostly too low. That failed our check, as it did no better between like cases than predicting no change. A defect's shift of the barrier had the measured sign in 9 of 9 cases in HSE06, as a median over sites, though 7 of those medians were under 0.1 eV. No formation energy or size of a shift was checked. The cell is neutral, so any charge on the defect comes from the electrodes, whose Fermi level sets it. Every value is for this cell's 7.5 × 10¹³ defects per cm², with no correction to a lone defect. Inside the oxide that density favours smaller charges, lowers a positive defect's levels and raises a negative one's. No value has vibrations or temperature. The electrode has drawn O outwards, so that the oxide's outer layers are rebuilt and have O vacancies of their own. "], "members": [{"member": "4.2 Å inside the electrode from interface 1, where N62 had six Ta", "note": "The clean oxide has filled states of its own in its gap, 0.5 eV under the Fermi level in r²SCAN.", "HSE06": 1.4, "LAK": 1.01, "r²SCAN": 1.55, "PBEsol": 1.71}, {"member": "in the electrode's outer plane at interface 1, where N107 had five Ta", "note": "The barrier's shift is this form's, and not the defect's in general. In r²SCAN another form, in which no atom has left its site, is 0.17 eV higher, and at this cell's density shifts it by +0.00 eV instead of +0.26. The clean oxide has filled states of its own in its gap, 0.5 eV under the Fermi level in r²SCAN.", "HSE06": 2.6, "LAK": 2.34, "r²SCAN": 2.8, "PBEsol": 3.06}], "agreement": {"margin": 0.05, "all methods": {"on_each_member's_sign": {"agree": 2, "disagree": 0}, "on_each_pair's_order": {"agree": 1, "disagree": 0}}, "LAK against HSE06": {"on_each_member's_sign": {"agree": 2, "disagree": 0}, "on_each_pair's_order": {"agree": 1, "disagree": 0}, "mean_difference": -0.325, "mean_absolute_difference_as_percent_of_the_mean_size": 16.3, "mean_absolute_difference_in_changes_between_members_as_percent_of_their_mean_size": 10.8}, "r²SCAN against HSE06": {"on_each_member's_sign": {"agree": 2, "disagree": 0}, "on_each_pair's_order": {"agree": 1, "disagree": 0}, "mean_difference": 0.175, "mean_absolute_difference_as_percent_of_the_mean_size": 8.7, "mean_absolute_difference_in_changes_between_members_as_percent_of_their_mean_size": 4.2}, "PBEsol against HSE06": {"on_each_member's_sign": {"agree": 2, "disagree": 0}, "on_each_pair's_order": {"agree": 1, "disagree": 0}, "mean_difference": 0.385, "mean_absolute_difference_as_percent_of_the_mean_size": 19.2, "mean_absolute_difference_in_changes_between_members_as_percent_of_their_mean_size": 12.5}}}, {"quantity": "the shift of the electron barrier at the nearer interface, in eV", "methods_and_checks": ["Plane-wave PAW DFT, with waves that fade out about a cutoff of 510 eV and end at 561, a shifted 2×2×1 k-mesh and 0.2 eV of Gaussian smearing, extrapolated to none. The meta-GGA r²SCAN relaxed all the atoms, and so did the screened hybrid HSE06 for a defect that was put over 3.5 Å into the oxide. The other values, with the meta-GGA LAK's and the GGA PBEsol's, are single points on r²SCAN's structures. Each functional's last run had a search for lower electronic states, and a free spin unless a note says otherwise. A hybrid gives the oxide the widest gap of these, and is the least suited to the metal. Against 10 measured barriers for electrons, in stacks with stoichiometric interfaces, HSE06 was 1.34 eV off on average (42% of their size), mostly too low. That failed our check, as it did no better between like cases than predicting no change. Against 8 measured barriers for electrons, in stacks with oxidised interfaces, HSE06 was 0.80 eV off on average (25% of their size), mostly too low. That failed our check, as it did no better between like cases than predicting no change. A defect's shift of the barrier had the measured sign in 9 of 9 cases in HSE06, as a median over sites, though 7 of those medians were under 0.1 eV. No formation energy or size of a shift was checked. The cell is neutral, so any charge on the defect comes from the electrodes, whose Fermi level sets it. Every value is for this cell's 7.5 × 10¹³ defects per cm², with no correction to a lone defect. Inside the oxide that density favours smaller charges, lowers a positive defect's levels and raises a negative one's. No value has vibrations or temperature. The electrode has drawn O outwards, so that the oxide's outer layers are rebuilt and have O vacancies of their own. "], "members": [{"member": "4.2 Å inside the electrode from interface 1, where N62 had six Ta", "note": "The clean oxide has filled states of its own in its gap, 0.5 eV under the Fermi level in r²SCAN.", "HSE06": -0.04, "LAK": -0.02, "r²SCAN": -0.02, "PBEsol": -0.01}, {"member": "in the electrode's outer plane at interface 1, where N107 had five Ta", "note": "The barrier's shift is this form's, and not the defect's in general. In r²SCAN another form, in which no atom has left its site, is 0.17 eV higher, and at this cell's density shifts it by +0.00 eV instead of +0.26. The clean oxide has filled states of its own in its gap, 0.5 eV under the Fermi level in r²SCAN.", "HSE06": 0.29, "LAK": 0.29, "r²SCAN": 0.26, "PBEsol": 0.21}], "agreement": {"margin": 0.02, "all methods": {"on_each_member's_sign": {"agree": 1, "disagree": 0, "too_close_to_tell": 1}, "on_each_pair's_order": {"agree": 1, "disagree": 0}}, "LAK against HSE06": {"on_each_member's_sign": {"agree": 1, "disagree": 0, "too_close_to_tell": 1}, "on_each_pair's_order": {"agree": 1, "disagree": 0}, "mean_difference": 0.01, "mean_absolute_difference_as_percent_of_the_mean_size": 6.1, "mean_absolute_difference_in_changes_between_members_as_percent_of_their_mean_size": 6.1}, "r²SCAN against HSE06": {"on_each_member's_sign": {"agree": 1, "disagree": 0, "too_close_to_tell": 1}, "on_each_pair's_order": {"agree": 1, "disagree": 0}, "mean_difference": -0.005, "mean_absolute_difference_as_percent_of_the_mean_size": 15.2, "mean_absolute_difference_in_changes_between_members_as_percent_of_their_mean_size": 15.2}, "PBEsol against HSE06": {"on_each_member's_sign": {"agree": 1, "disagree": 0, "too_close_to_tell": 1}, "on_each_pair's_order": {"agree": 1, "disagree": 0}, "mean_difference": -0.025, "mean_absolute_difference_as_percent_of_the_mean_size": 33.3, "mean_absolute_difference_in_changes_between_members_as_percent_of_their_mean_size": 33.3}}}]}